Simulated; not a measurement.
{"formula": "Ru2Zn6Ge", "space_group": "C2/m", "property": "optical response and colour of a metal", "method": {"name": "r²SCAN", "program": "dft", "known_error": "In our tests on 21 metals, its reflectance near 633 nm missed the measured one by 4 percentage points in the median, but by 19 to 28 in copper, TiN and AuAl₂, and in an earlier test by 38 in VN."}, "notes": ["The spectrum is that of independent particles, without local fields or spin–orbit coupling. The free electrons' damping isn't calculated, but taken as 0.1 eV. The transitions between bands are smeared by 0.1 eV, and their lifetimes, which would smooth peaks and dips, are left out.", "A reflectance is a flat surface's at normal incidence, and the colour is that of its mirror reflection in daylight. They and ε are means over polarisations. The film is free-standing and has that mean ε, and the sunlight is AM1.5G. The sphere is far smaller than the wavelength, and a value for a range is a mean over photon energy. The dip is the lowest clear local minimum from 390 to 750 nm, and its place is only rough.", "The lowest plasmon is taken as the first energy at which ε₁ rises through zero with an ε₂ under 2, or under 5 if that zero is sharp. The strongest peak of energy loss can lie far higher. Over 8 eV ε₁ often grazes zero, so the plasmon can be many eV wide, and another zero could have counted. Its energy hasn't been tested against measurement."], "values": {"unscreened_plasma_energy_of_free_electrons_eV": 4.37, "least_unscreened_plasma_energy_over_polarisations_eV": 2.75, "polarisation_of_plasmon_and_onset": "in the direction in which the crystal conducts best", "lowest_plasmon_eV": 15.69, "interband_onset_eV": null, "reflectance_percent": {"450 nm": 48, "550 nm": 49, "633 nm": 48, "650 nm": 48}, "permittivity_at_633_nm": {"ε1": 6.0, "ε2": 18}, "dip_in_reflectance": {"wavelength_nm": 400, "reflectance_percent": 45}, "interband_ε2": {"0.5 eV": 59, "0.75 eV": 40, "1 eV": 31, "1.25 eV": 21, "1.5 eV": 20, "2 eV": 18, "3 eV": 14, "5 eV": 12}, "colour_CIELAB": {"L*": 75, "a*": -2, "b*": 1, "C*": 2}, "sunlight_absorbed_by_an_opaque_piece_percent": 44, "daylight_through_a_10_nm_film_percent": 23, "width_of_hyperbolic_range_eV": 0.0, "absorption_of_a_small_sphere_in_water_um2_per_um3": {"400 to 700 nm": 13, "700 to 1350 nm": 5.6}, "mean_interband_ε2_from_800_to_2500_nm": 32}, "structure": {"cell": {"a": 12.128, "b": 3.743, "c": 5.847, "beta": 110.28}, "sites": [["Ru", "4i", 0.4529, 0, 0.7172], ["Zn", "4i", 0.1056, 0, 0.6449], ["Zn", "4i", 0.2293, 0, 0.3456], ["Zn", "4i", 0.3237, 0, -0.0006], ["Ge", "2a", 0, 0, 0]], "relaxed_in": "r²SCAN", "starting_structure": "a calculated one from the Alexandria database"}, "ground_state": {"method": "r²SCAN", "program": "dft", "energy_above_hull_meV_per_atom": 97, "magnetic_order": "none"}, "notes_on_the_results": {"notes": ["The free electrons' plasma energy is 4.37 eV (5.9 along b, 3.8 along a and 2.7 perpendicular to the ab plane). The plasmon is given for light polarised in the direction in which the crystal conducts best. That polarisation's ε₁ first rises through zero at 1.91 eV, but with an ε₂ of 12 that is too damped to count as a plasmon. The lowest zero that is sharp, or has little loss, is the plasmon at 15.69 eV.", "For light polarised in the direction in which the crystal conducts best, the ε₂ of the transitions between bands is already over 1 at 0.3 eV, the lowest energy that is looked at, so no onset is given. A clear window, in which it stays under 1 just above the plasmon, is looked for only where the plasmon lies under 5 eV.", "At 633 nm, depending on the polarisation, the reflectance runs from 45 to 52%, a contrast of 7 points.", "The absorption of a small sphere of it in water has no strong, clear peak between 0.5 and 5 eV, but rises to 44 μm² per μm³ by 5 eV. The sphere's plasmon needs ε₁ near −3.5 and a small ε₂.", "From 0.39 eV to 1.90 eV, ε₁ is negative for one polarisation and positive for another, and that is the widest of several such stretches. But to count as hyperbolic it has to be larger in size than ε₂ in both, and no such range is 0.05 eV wide. Within that stretch it comes nearest at 1.66 eV, where ε is −6.2 + 12i along b and 9.1 + 18i at 31° from c."]}, "run_times": {"this_property": ["r²SCAN single point with independent-particle optics (9 atoms, 512 k-points, 256-point k-mesh for the optics, 111 bands, k·p interpolation between the k-points): 1.7 min on 4 vCPUs (AMD EPYC)."]}}